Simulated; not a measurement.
{"formula": "RbNiUS4", "space_group": "P2_1/m", "property": "orbital make-up of the electronic states", "method": {"name": "r²SCAN, with Löwdin's projections of the states", "program": "our DFT code", "known_error": "In our tests on 61 crystals, our DFT code and VASP agreed within 0.05 eV on a centre and 1 point on a share nine times in ten, but another choice of orbitals often changes a share by 10 to 60% of itself, and typically moves a centre by 0.1 eV, or by 0.3 for an early metal's d and 0.7 for a metal's p."}, "notes": ["Our DFT code projects the states on free atoms' orbitals, made orthogonal by Löwdin's method, and our own script averages over energy, so counts and shares are approximate.", "A shell's centre is the mean energy of the middle 80% of its filled states, over all its element's atoms, and its marks are the means around their 10% and 90% points. Its count includes its share of the bonds, so a formally empty shell has one too.", "Energies are from the Fermi level, and states are counted down to −12 eV, or −17 for Rb 4p, U 6d and S 3p. A shell may have gaps between its marks, so its centre is a mean and needn't be a level. Weight in a distant band can pull a mark far out, and the centre too.", "In reality the 5f states of U are much changed by spin–orbit coupling and by correlation, which are left out, so their figures are only a rough guide.", "Densities of states are of both spins, and are converged to about 5%, except beside narrow peaks and in dips. Those at the Fermi level are averaged over about 0.1 eV, so beside a steep edge they take in its tail.", "The empty d shell of Rb isn't projected on, though those of Ca, Sr and Ba are. So the other atoms' figures take in part of that weight, and can read up to about a fifth higher than they would beside one of those three.", "The rest of the states lies in shells that aren't named, such as most elements' outer s, or in no orbital, as between the atoms. Most metals' empty p shells aren't projected on, so their neighbours' counts and shares take in part of that weight.", "The d shell of U is wide enough to take in part of the neighbours' states, so its weight in the filled states and at the Fermi level can be too high.", "These states are calculated without spin–orbit coupling, which would split Rb 4p.", "The remaining notes are on the crystal's structure and ground state.", "A partly filled 5f shell has several states in r²SCAN, and a calculation can end in one that is up to 0.1 eV per atom above the lowest, with another gap and another ranking of the magnetic orders.", "The ground state's moments on uranium are the spins alone, without the orbital moments that spin–orbit coupling brings. The real moments on uranium, and their order, may be quite different, or they may vanish.", "r²SCAN puts the filled 5f levels of uranium too high and the empty ones too low, which can close a gap.", "Without a U, r²SCAN can turn an insulating sulfide or selenide with moments into a metal, as r²SCAN did GaV₄S₈ in our tests, though most such metals had no gap in HSE06 either.", "r²SCAN can give a metal moments that are too large, or that the real one lacks, and can choose the wrong order."], "values": {"filled_shells": {"Rb 4p": {"electrons_per_atom": 6.0, "centre_eV": -10.91, "lower_mark_eV": -11.1, "upper_mark_eV": -10.8}, "Ni 3d": {"electrons_per_atom": 8.5, "centre_eV": -2.69, "lower_mark_eV": -4.5, "upper_mark_eV": -0.8}, "U 6d": {"electrons_per_atom": 2.5, "centre_eV": null, "lower_mark_eV": null, "upper_mark_eV": -1.5}, "U 5f": {"electrons_per_atom": 2.8, "centre_eV": -0.94, "lower_mark_eV": -3.0, "upper_mark_eV": -0.2}, "S 3p": {"electrons_per_atom": 4.5, "centre_eV": -3.0, "lower_mark_eV": -4.9, "upper_mark_eV": -1.0}}, "states_at_the_fermi_level_per_eV_per_atom": 0.23, "mean_states_per_eV_per_atom_in_ranges_from_the_fermi_level": {"−1.5 to 0 eV": 0.8, "−0.3 to 0 eV": 0.35, "0 to 0.3 eV": 0.37, "0 to 1.5 eV": 0.67}, "shares_at_the_fermi_level_percent": {"U 5f": 57, "S 3p": 21, "Ni 3d": 17, "U 6d": 2, "the rest": 3}, "states_at_the_fermi_level_per_eV_per_atom_of_its_element": {"Ni 3d": 0.26, "U 6d": 0.037, "U 5f": 0.89, "S 3p": 0.084}}, "structure": {"cell": {"a": 6.542, "b": 5.924, "c": 9.06, "beta": 107.37}, "sites": [["Rb", "2e", 0.2535, 0.25, 0.0549], ["Ni", "2e", 0.7743, 0.25, 0.6703], ["U", "2e", 0.257, 0.25, 0.5545], ["S", "2e", 0.578, 0.25, 0.4263], ["S", "2e", 0.5577, 0.25, 0.8158], ["S", "4f", 0.0175, 0.5081, 0.6985]], "relaxed_in": "r²SCAN", "starting_structure": "a calculated one from the Alexandria database"}, "ground_state": {"method": "r²SCAN", "program": "our DFT code", "energy_above_hull_meV_per_atom": 89, "magnetic_order": "antiferromagnetic"}, "notes_on_the_results": {"notes": ["Part of U 6d lies far down, among the s bands, which pull its lower mark down to −12.9 eV, and can pull its centre too, which comes out at −5.09 eV, so neither is given as a value.", "Within 1.5 eV of the Fermi level the density of states, per eV and atom and averaged over about 0.1 eV, is highest (1.20) at −0.65 eV. It stays above half of that from −1.68 to −0.33 eV, which reaches beyond those 1.5 eV. Within 1.5 eV of the Fermi level it is lowest (0.20) at +0.05 eV."]}, "run_times": {"this_property": ["Our DFT code, r²SCAN single point with density of states (14 atoms, 144 k-points, 968-point k-mesh for the density of states, spin-polarised): 8.1 min on 16 vCPUs (Intel Xeon)."]}}